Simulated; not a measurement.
{"formula": "Y6RuSb2", "space_group": "P-62m", "property": "plasma frequency and Fermi velocity", "method": {"name": "r²SCAN+rVV10", "program": "The DFT code and BoltzTraP2 26.3.1", "known_error": "In our tests on 28 metals, its plasma frequencies missed the measured ones by 13% in the median and were mostly too high, most of all in the magnets Fe and FeSn, at 1.7 and 2.6 times the measured."}, "notes": ["BoltzTraP2 interpolated the bands from 152 irreducible k-points. The sums over the Fermi surface are at 300 K, without spin–orbit coupling, averaged over magnetic domains. The plasma frequency is Drude's, unscreened. All electrons are taken to have one mean free path λ, which isn't calculated. Correlations that make electrons heavier are left out.", "These are the figures of the magnetic order that is given, and can change much with that order.", "The remaining notes are on the crystal's structure and ground state.", "r²SCAN+rVV10 can give a metal moments that are too large, or that the real one lacks, and can choose the wrong order."], "caution": "The crystal's structure or ground state is in some doubt; see the notes after the results.", "values": {"plasma_frequency_eV": 1.63, "rms_fermi_velocity_1e5_m_per_s": 2.34, "resistivity_times_mean_free_path_1e-16_ohm_m2": 46.7, "lowest_plasma_frequency_eV": 1.43, "highest_plasma_frequency_eV": 1.97, "resistivity_times_mean_free_path_along_best_axis_1e-16_ohm_m2": 32.7, "resistivity_times_mean_free_path_along_worst_axis_1e-16_ohm_m2": 59.5, "spin_polarisation_of_current_percent": 33}, "structure": {"cell": {"a": 8.208, "c": 4.171}, "sites": [["Y", "3f", 0.4009, 0, 0], ["Y", "3g", 0.7633, 0, 0.5], ["Ru", "1a", 0, 0, 0], ["Sb", "2d", "1/3", "2/3", 0.5]], "relaxed_in": "r²SCAN+rVV10", "starting_structure": "a calculated one from the Open Quantum Materials Database"}, "ground_state": {"method": "r²SCAN+rVV10", "program": "dft", "energy_above_hull_meV_per_atom": 8, "magnetic_order": "ferrimagnetic"}, "notes_on_the_results": {"notes": ["The plasma frequency is 1.43 eV in the ab plane and 1.97 along c, with a root mean square of 1.63.", "The resistivity times λ is 59.5 × 10⁻¹⁶ Ω m² in the ab plane and 32.7 along c, with a harmonic mean of 46.7.", "The mean plasma frequency is 1.33 eV for the majority spin and 0.94 eV for the minority spin, which add in squares. In these sums the two spins have 0.37 and 0.14 states per eV and atom, with root-mean-square velocities of 2.25 and 2.57 × 10⁵ m/s. With one relaxation time, the current's spin polarisation is 33%, in favour of the majority spin.", "The remaining notes are on the crystal's structure and ground state.", "In its magnetic order, a distortion strains the crystal by up to 0.2% and shifts atoms by up to 0.02 Å, which is averaged out in the structure that is given."]}, "run_times": {"this_property": ["r²SCAN+rVV10 single point with band energies, 3 runs (9 atoms, 360 k-points, spin-polarised): from 43 s (bands at 152 k-points) to 69 s (bands at 320 k-points) on 16 vCPUs (AMD EPYC), summing to 2.6 min.", "BoltzTraP2, band interpolation and Boltzmann transport, 2 runs (9 atoms): 3 s (14 bands, 63 irreducible k-points) and 4 s (15 bands, 152 irreducible k-points) on 4 vCPUs (AMD EPYC).", "Together these used 42 vCPU-minutes."]}}